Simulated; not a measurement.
{"formula": "Sc4Ni13C4", "space_group": "Cmmm", "property": "plasma frequency and Fermi velocity", "method": {"name": "r²SCAN", "program": "The DFT code and BoltzTraP2 26.3.1", "known_error": "In our tests on 28 metals, its plasma frequencies missed the measured ones by 13% in the median and were mostly too high, most of all in the magnets Fe and FeSn, at 1.7 and 2.6 times the measured."}, "notes": ["BoltzTraP2 interpolated the bands from 6825 irreducible k-points. The sums over the Fermi surface are at 300 K, without spin–orbit coupling. The plasma frequency is Drude's, unscreened. All electrons are taken to have one mean free path λ, which isn't calculated. Correlations that make electrons heavier are left out."], "structure": {"cell": {"a": 11.384, "b": 11.706, "c": 3.738}, "sites": [["Sc", "4g", 0.1502, 0, 0], ["Sc", "4i", 0, 0.3171, 0], ["Ni", "2c", 0.5, 0, 0.5], ["Ni", "4e", 0.25, 0.25, 0], ["Ni", "4g", 0.3745, 0, 0], ["Ni", "8q", 0.1057, 0.1793, 0.5], ["Ni", "8q", 0.1838, 0.3927, 0.5], ["C", "4f", 0.25, 0.25, 0.5], ["C", "4j", 0, 0.0575, 0.5]], "relaxed_in": "r²SCAN", "starting_structure": "a calculated one from the Alexandria database"}, "values": {"plasma_frequency_eV": 2.15, "rms_fermi_velocity_1e5_m_per_s": 2.08, "resistivity_times_mean_free_path_1e-16_ohm_m2": 24.0, "lowest_plasma_frequency_eV": 1.97, "highest_plasma_frequency_eV": 2.34, "resistivity_times_mean_free_path_along_best_axis_1e-16_ohm_m2": 22.6, "resistivity_times_mean_free_path_along_worst_axis_1e-16_ohm_m2": 26.4}, "ground_state": {"method": "r²SCAN", "program": "dft", "energy_above_hull_meV_per_atom": 0, "magnetic_order": "none"}, "notes_on_the_results": {"notes": ["The plasma frequency is 2.34 eV along b, 2.11 along c and 1.97 along a, with a root mean square of 2.15. On their own k-mesh, these sums have 0.48 states per eV and atom at the Fermi level.", "The resistivity times λ is 22.6 × 10⁻¹⁶ Ω m² along b, 23.4 along c and 26.4 along a, with a harmonic mean of 24.0."]}, "run_times": {"this_property": ["r²SCAN single point with band energies, 27 runs (21 atoms, 192 k-points): from 22 s (bands at 60 k-points) to 1.8 min (bands at 320 k-points) on 16 vCPUs, summing to 30 min.", "BoltzTraP2, band interpolation and Boltzmann transport, 5 runs (21 atoms, 11 bands): from 3 s (60 irreducible k-points) to 34 s (2,538 irreducible k-points) on 4 vCPUs (AMD EPYC), summing to 50 s.", "BoltzTraP2, band interpolation and Boltzmann transport (21 atoms, 11 bands, 6,825 irreducible k-points): 2.4 min on 32 vCPUs (AMD EPYC).", "Together these used 9.3 vCPU-hours."]}}